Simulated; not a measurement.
{"material": "amorphous SiO₂/largely crystalline HfO₂ with an oxide layer of 50% Eu and 50% La", "family": "dipole layers between amorphous silica and largely crystalline hafnia", "design": {"dopant": "La", "codopant": "Eu", "share": 50}, "added_cations_1e14_per_cm2": {"Eu": 3.63, "La": 3.63}, "method": "Learned potentials made this structure. NEP89 quenched the two films, and PET-MAD relaxed them, and then, with every mass set to 25 u, melted the middle of the stack at 5000 K, held it at 3200 K for 4.5 ps, cooled it to 1400 K in 9 ps and then to 100 K, and relaxed it. r²SCAN in VASP at 420 eV (PAW, Γ point, dipole correction) then relaxed it for up to 12 steps, towards 0.12 eV/Å. Atoms tagged 0 stayed where the potentials put them, and those tagged 2 moved as one body. A threshold shift is the vacuum step of a blank, which is the same stack with a layer of HfO₂, less this stack's. The learned potential is poor for open 4f shells, so it melted Y in place of Eu, and only the DFT relaxation tells the two apart. There Eu is trivalent, with its 4f electrons held in the core, so their levels are left out of the gap. Our DFT code has no PAW file of Eu, Gd or Yb with 4f in the core, so VASP calculated these cells. The undoped ones are our DFT code's.", "check_against_measurements": "This method missed its check: for six elements, differences between mean shifts were 0.32 V off, where 0.25 was allowed and predicting no change gives 0.44. That supports a large change's direction, and not its size. The other quantities are unchecked. No measured shift was compared for Eu.", "limits": "There is no silicon channel, gate metal or fixed charge, and the layer was put at the interface by hand. The potentials have no explicit long-range electrostatics. PET-MAD's energies favour large dipoles more than r²SCAN's do, so it probably exaggerates differences between layers. The slab's free faces can set its gap. The melt's height is fixed by an assumed volume for each oxide, which the added thickness mostly repeats.", "note": "This is one small glass. Its step scatters from glass to glass by 0.6 to 1.2 V, depending on the layer, so only the mean of many is a prediction. A state's shares are of its weight inside VASP's PAW spheres, and another division would give other shares.", "zero_of_the_shifts": "The blank only adds HfO₂ to HfO₂, which should shift nothing, yet its vacuum step lies 0.26 ± 0.05 V from that of the stack with no layer, for an unknown cause. So the zero of these shifts is unsure by about that much, and those from the blank were mostly more negative than the measured ones.", "threshold_shift_of_all_cells_V": {"mean": -0.536, "standard_error": 0.068, "cells": 127, "mean_from_the_stack_with_no_layer": -0.275}, "r2SCAN": {"vacuum_step_hafnia_less_silica_eV": -0.967, "slab_gap_eV": 4.222, "highest_filled_state_shares": {"Si": 0.0, "O": 0.91, "Hf": 0.06, "La": 0.02, "Eu": 0.01}, "lowest_empty_state_shares": {"Si": 0.0, "O": 0.14, "Hf": 0.84, "La": 0.01, "Eu": 0.0}, "threshold_shift_V": 0.116, "largest_force_left_eV_per_angstrom": 0.204, "dopants": {"Eu": {"effective_coordination_number": 5.42, "oxygen_bond_angstrom": 2.315, "share_of_its_oxygens_on_Si": 0.52, "share_of_its_oxygens_on_Hf": 0.48}, "La": {"effective_coordination_number": 4.64, "oxygen_bond_angstrom": 2.4, "share_of_its_oxygens_on_Si": 0.58, "share_of_its_oxygens_on_Hf": 0.37}}, "Si_O_Si_bridges": 41, "oxygens_on_one_Si": 14, "O_O_bonds": 0}, "structure_from_the_learned_potentials": {"cell_angstrom": [10.5, 10.5, 29.0], "elements": "Si O Si O O O O O O Si O O O O Si Si O Si O Si O O O O Si O Si Si O O Si O O Si Si Si O O O Si O Si O O O Si Si Si Si O O O O O O O O O O O Si Si O O Si O O Si O O O O O O O Hf Hf O O Hf O O O Hf O O Hf O Hf O O Hf O Hf O O Hf Hf O O Hf O O Hf O O O O Hf Hf Hf O O O O O Hf O Hf O O O O O O O O Hf Hf O O O Hf Hf Hf O O O O O O Hf Hf O O La La Eu Eu O O O O O O O Eu O O O O Eu La La", "tags": "00010100001101010001111001111001111101100101001000011001000111011110001111212111112121212121211111221211212122221112212222211211122122121222122211111111111111111111", "positions_angstrom": [[9.522, 5.212, 6.348], [1.116, 10.161, 7.559], [8.882, 2.516, 6.341], [1.577, 9.467, 14.158], [2.77, 6.05, 5.516], [2.992, 9.08, 18.066], [8.828, 3.955, 5.564], [6.67, 3.954, 8.914], [2.35, 8.626, 5.634], [1.227, 9.735, 5.969], [1.241, 1.68, 14.996], [7.348, 6.269, 11.973], [7.623, 1.512, 6.074], [4.557, 8.285, 10.032], [9.323, 7.994, 6.288], [3.381, 4.518, 9.099], [2.025, 3.406, 5.253], [4.542, 7.228, 8.799], [2.175, 1.933, 7.304], [3.789, 1.089, 10.84], [8.319, 1.239, 10.376], [0.2, 1.304, 9.097], [2.904, 2.167, 11.664], [5.944, 7.46, 7.98], [6.15, 8.318, 6.6], [4.047, 10.204, 11.682], [8.779, 6.892, 11.57], [10.011, 8.054, 9.41], [2.87, 0.689, 9.525], [8.635, 5.38, 7.716], [1.447, 2.0, 5.847], [0.391, 3.224, 11.592], [5.379, 1.626, 10.649], [8.277, 0.648, 14.814], [6.196, 6.76, 13.011], [1.992, 3.541, 11.65], [1.71, 0.561, 5.126], [4.235, 3.183, 9.236], [5.656, 8.253, 12.44], [3.375, 7.465, 6.084], [9.518, 6.581, 5.506], [9.587, 4.187, 11.688], [7.717, 8.217, 6.18], [4.34, 5.773, 9.429], [3.365, 7.484, 7.709], [2.111, 4.739, 6.23], [0.757, 0.126, 14.946], [8.258, 4.146, 8.691], [6.875, 0.624, 7.24], [3.033, 4.495, 7.525], [9.944, 7.774, 7.794], [8.862, 3.826, 13.098], [0.786, 7.735, 10.301], [5.924, 9.937, 6.693], [8.842, 2.826, 7.939], [9.586, 9.595, 9.849], [4.935, 7.755, 5.629], [0.576, 4.932, 6.728], [10.242, 9.147, 5.6], [9.134, 8.243, 12.387], [9.22, 0.562, 9.23], [5.721, 2.636, 9.326], [5.98, 1.523, 8.233], [8.692, 7.222, 9.991], [4.221, 8.57, 11.601], [8.866, 4.217, 10.215], [9.765, 0.166, 14.298], [1.67, 0.915, 8.456], [10.326, 1.927, 5.97], [8.086, 10.448, 8.086], [2.257, 4.383, 10.252], [3.104, 7.687, 12.276], [6.534, 9.038, 18.205], [8.603, 4.698, 16.213], [1.357, 4.648, 23.869], [1.186, 10.217, 18.591], [8.362, 6.094, 22.339], [8.316, 1.128, 20.2], [7.886, 10.14, 16.017], [10.315, 7.368, 19.589], [4.854, 3.617, 20.087], [10.056, 5.572, 18.501], [6.605, 2.258, 21.863], [10.097, 2.414, 19.776], [1.35, 2.205, 23.807], [3.35, 6.236, 18.174], [3.106, 3.501, 23.446], [9.788, 9.087, 18.702], [6.607, 3.508, 23.45], [1.322, 1.084, 20.233], [4.86, 9.899, 23.866], [3.05, 2.486, 19.75], [10.104, 7.5, 21.848], [3.048, 7.686, 19.652], [6.462, 3.806, 18.025], [6.478, 6.345, 18.082], [4.73, 10.36, 18.485], [2.019, 8.121, 15.987], [6.61, 10.228, 22.053], [8.363, 9.906, 23.864], [6.592, 2.462, 19.71], [3.11, 4.972, 22.054], [4.742, 8.837, 19.945], [6.432, 7.64, 19.692], [10.106, 10.227, 22.042], [3.354, 3.698, 18.043], [3.105, 2.251, 21.858], [1.5, 6.253, 20.172], [4.86, 0.842, 22.344], [10.11, 8.754, 23.432], [1.358, 0.839, 22.331], [10.099, 2.254, 21.852], [2.936, 1.11, 18.267], [8.447, 3.607, 19.525], [8.307, 6.727, 20.02], [8.358, 2.212, 23.815], [4.86, 6.09, 22.343], [6.803, 6.907, 14.5], [3.111, 8.753, 23.436], [6.62, 7.506, 21.857], [3.114, 7.499, 21.853], [3.112, 10.224, 22.045], [4.854, 4.651, 23.874], [1.381, 8.797, 20.029], [4.749, 1.101, 20.196], [1.359, 7.458, 23.802], [1.42, 6.837, 14.578], [1.555, 5.156, 18.027], [8.146, 5.08, 18.108], [8.37, 7.462, 23.814], [6.609, 4.978, 22.06], [9.978, 5.811, 11.924], [8.358, 0.846, 22.337], [1.359, 6.085, 22.335], [4.884, 4.963, 18.597], [4.853, 2.208, 23.82], [6.369, 1.164, 18.267], [4.865, 7.458, 23.812], [8.359, 4.656, 23.871], [10.109, 4.972, 22.05], [4.923, 6.304, 20.2], [6.615, 8.756, 23.442], [10.105, 3.502, 23.442], [1.361, 9.899, 23.857], [4.654, 0.09, 16.413], [3.35, 2.217, 16.123], [5.902, 8.754, 15.76], [10.248, 3.476, 15.005], [3.346, 5.599, 14.341], [10.214, 1.255, 18.173], [2.212, 4.316, 13.028], [1.389, 4.278, 16.251], [1.115, 7.216, 17.561], [8.394, 2.191, 15.297], [3.862, 7.524, 15.571], [0.97, 9.982, 16.468], [0.974, 7.813, 12.595], [5.147, 5.561, 13.093], [7.218, 0.398, 13.617], [1.242, 3.578, 19.461], [4.627, 3.966, 15.363], [8.284, 0.04, 18.113], [6.846, 4.202, 14.729], [7.576, 10.024, 11.623]]}, "structure_after_r2SCAN": {"cell_angstrom": [10.5, 10.5, 29.0], "elements": "Si O Si O O O O O O Si O O O O Si Si O Si O Si O O O O Si O Si Si O O Si O O Si Si Si O O O Si O Si O O O Si Si Si Si O O O O O O O O O O O Si Si O O Si O O Si O O O O O O O Hf Hf O O Hf O O O Hf O O Hf O Hf O O Hf O Hf O O Hf Hf O O Hf O O Hf O O O O Hf Hf Hf O O O O O Hf O Hf O O O O O O O O Hf Hf O O O Hf Hf Hf O O O O O O Hf Hf O O La La Eu Eu O O O O O O O Eu O O O O Eu La La", "tags": "00010100001101010001111001111001111101100101001000011001000111011110001111212111112121212121211111221211212122221112212222211211122122121222122211111111111111111111", "positions_angstrom": [[9.522, 5.212, 6.348], [1.116, 10.161, 7.559], [8.882, 2.516, 6.341], [1.676, 9.693, 13.905], [2.77, 6.05, 5.516], [2.91, 9.353, 17.641], [8.828, 3.955, 5.564], [6.67, 3.954, 8.914], [2.35, 8.626, 5.634], [1.227, 9.735, 5.969], [1.249, 1.838, 14.693], [7.206, 6.237, 11.757], [7.623, 1.512, 6.074], [4.548, 8.311, 10.009], [9.323, 7.994, 6.288], [3.366, 4.52, 9.101], [2.025, 3.406, 5.253], [4.542, 7.228, 8.799], [2.175, 1.933, 7.304], [3.766, 1.098, 10.826], [8.287, 1.295, 10.303], [0.206, 1.32, 9.088], [2.851, 2.17, 11.63], [5.944, 7.46, 7.98], [6.15, 8.318, 6.6], [4.022, 10.208, 11.659], [8.651, 6.896, 11.497], [9.982, 8.069, 9.39], [2.873, 0.676, 9.508], [8.635, 5.38, 7.716], [1.447, 2.0, 5.847], [0.32, 3.238, 11.583], [5.358, 1.63, 10.642], [8.299, 0.675, 14.433], [6.076, 6.665, 12.837], [1.924, 3.539, 11.623], [1.71, 0.561, 5.126], [4.227, 3.187, 9.238], [5.579, 8.234, 12.416], [3.375, 7.465, 6.084], [9.518, 6.581, 5.506], [9.514, 4.206, 11.652], [7.717, 8.217, 6.18], [4.321, 5.778, 9.434], [3.365, 7.484, 7.709], [2.111, 4.739, 6.23], [0.737, 0.31, 14.61], [8.258, 4.146, 8.691], [6.875, 0.624, 7.24], [3.033, 4.495, 7.525], [9.944, 7.774, 7.794], [8.711, 3.821, 12.996], [0.77, 7.748, 10.245], [5.924, 9.937, 6.693], [8.842, 2.826, 7.939], [9.574, 9.616, 9.834], [4.935, 7.755, 5.629], [0.576, 4.932, 6.728], [10.242, 9.147, 5.6], [8.908, 8.269, 12.307], [9.226, 0.587, 9.216], [5.716, 2.647, 9.32], [5.98, 1.523, 8.233], [8.66, 7.234, 9.917], [4.156, 8.566, 11.579], [8.867, 4.237, 10.173], [9.797, 0.311, 13.834], [1.67, 0.915, 8.456], [10.326, 1.927, 5.97], [8.086, 10.448, 8.086], [2.213, 4.363, 10.222], [3.006, 7.687, 12.195], [6.491, 9.345, 17.821], [8.604, 4.812, 15.971], [1.293, 4.901, 23.4], [1.104, 10.494, 18.218], [8.298, 6.346, 21.87], [8.258, 1.417, 19.729], [7.936, 9.991, 15.478], [10.268, 7.676, 19.131], [4.816, 3.868, 19.611], [10.016, 5.835, 18.09], [6.541, 2.511, 21.394], [10.028, 2.707, 19.352], [1.286, 2.458, 23.338], [3.279, 6.496, 17.704], [3.041, 3.754, 22.977], [9.728, 9.431, 18.344], [6.543, 3.76, 22.981], [1.256, 1.356, 19.796], [4.796, 10.152, 23.397], [3.0, 2.737, 19.329], [10.04, 7.753, 21.379], [2.956, 7.936, 19.204], [6.458, 4.105, 17.612], [6.39, 6.657, 17.595], [4.703, 10.607, 18.06], [2.006, 8.402, 15.765], [6.546, 10.48, 21.584], [8.298, 10.158, 23.395], [6.544, 2.733, 19.269], [3.046, 5.224, 21.585], [4.656, 9.068, 19.475], [6.346, 7.895, 19.242], [10.042, 10.48, 21.573], [3.238, 3.953, 17.697], [3.04, 2.503, 21.389], [1.442, 6.514, 19.748], [4.796, 1.095, 21.875], [10.046, 9.007, 22.963], [1.293, 1.092, 21.862], [10.034, 2.507, 21.383], [2.895, 1.351, 17.859], [8.387, 3.905, 19.158], [8.228, 6.969, 19.525], [8.294, 2.465, 23.346], [4.796, 6.343, 21.873], [6.7, 6.74, 14.327], [3.047, 9.006, 22.967], [6.556, 7.759, 21.388], [3.049, 7.752, 21.384], [3.048, 10.476, 21.576], [4.79, 4.904, 23.405], [1.332, 9.078, 19.641], [4.705, 1.353, 19.754], [1.295, 7.71, 23.332], [1.288, 7.067, 14.487], [1.5, 5.402, 17.719], [8.103, 5.398, 17.803], [8.305, 7.715, 23.345], [6.545, 5.231, 21.591], [9.855, 5.837, 11.909], [8.294, 1.099, 21.868], [1.295, 6.338, 21.866], [4.811, 5.194, 18.094], [4.788, 2.461, 23.35], [6.273, 1.48, 17.795], [4.801, 7.711, 23.343], [8.295, 4.909, 23.402], [10.044, 5.225, 21.581], [4.861, 6.536, 19.72], [6.551, 9.008, 22.973], [10.041, 3.755, 22.973], [1.296, 10.152, 23.388], [4.63, 0.267, 16.017], [3.34, 2.376, 15.766], [5.902, 8.729, 15.491], [10.241, 3.602, 14.807], [3.228, 5.779, 14.204], [10.23, 1.606, 17.728], [2.116, 4.293, 13.014], [1.387, 4.559, 15.929], [1.055, 7.55, 17.364], [8.425, 2.067, 15.273], [3.812, 7.793, 15.245], [0.799, 10.177, 16.134], [0.828, 8.018, 12.521], [4.982, 5.519, 12.822], [7.196, 0.654, 13.262], [1.178, 3.848, 19.112], [4.596, 4.259, 15.354], [8.263, 0.414, 17.501], [6.793, 4.193, 14.698], [7.388, 10.046, 11.396]]}, "run_times": ["melt and quench of 2 cells with the learned potential PET-MAD, 64 runs (164 atoms): 2,066 to 4,894 s each on 4 vCPUs (AMD EPYC, Intel Xeon).", "r²SCAN relaxation in VASP, 127 runs (164 atoms): 2,316 to 6,812 s each on 16 vCPUs (AMD EPYC, Intel Xeon).", "HSE06 single point in VASP, 4 runs (164 atoms): 1,960 to 2,099 s each on 16 vCPUs (AMD EPYC)."]}